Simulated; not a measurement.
{"formula": "C2H2ClN3", "space_group": "Pca2_1", "property": "spin–orbit splittings at the band edges", "method": {"name": "r²SCAN with spin–orbit coupling", "program": "dft", "known_error": "In our tests on 11 semiconductors with no atom heavier than tellurium, r²SCAN's split-off energies were typically 5% under the measured ones (in Carrier and Wei, arXiv:cond-mat/0403409), while its gaps are usually too narrow, and its spin splittings have had only one test against measurement (Sakano et al., arXiv:1205.3005)."}, "notes": ["The bands, and so the gap, were made self-consistent with spin–orbit coupling, with no atom moved.", "Coordinates of k are in the reciprocal axes of the conventional cell.", "The remaining notes are on the crystal's structure and ground state.", "In a crystal of molecules, the gap in r²SCAN+rVV10 was typically 35 to 45% narrower than by G₀W₀ in our tests."], "structure": {"cell": {"a": 10.637, "b": 3.585, "c": 9.777}, "sites": [["C", "4a", 0.1307, 0.2352, 0], ["C", "4a", 0.2113, 0.0101, 0.403], ["H", "4a", 0.1202, 0.8928, 0.379], ["H", "4a", 0.2093, 0.0784, 0.703], ["N", "4a", 0.0994, 0.2458, 0.8696], ["N", "4a", 0.2028, 0.0987, 0.8093], ["N", "4a", 0.2455, 0.0923, 0.0272], ["Cl", "4a", 0.0341, 0.395, 0.1257]], "relaxed_in": "r²SCAN+rVV10", "starting_structure": "a measured one from the Crystallography Open Database"}, "values": {"r²SCAN_gap_without_the_coupling_eV": 5.0, "r²SCAN_gap_with_the_coupling_eV": 5.0, "valence_top_at": "Γ", "conduction_bottom_at": "zone-boundary point k = (0, 0.5, 0)", "valence_spin_splitting_meV": 0, "valence_spin_splitting_coefficient_α_eV_Å": "under 0.05", "conduction_spin_splitting_meV": 0, "conduction_spin_splitting_coefficient_α_eV_Å": "under 0.05"}, "ground_state": {"method": "r²SCAN+rVV10", "program": "dft", "energy_above_hull_meV_per_atom": 265, "magnetic_order": "none"}, "notes_on_the_results": {"notes": ["Without the coupling, neither edge is a threefold level that lies clear of the other bands, so no split-off energy is given.", "Spins at the valence edge: the band's two branches lie within 1 meV of each other. Near Γ they have no splitting that is linear in k, or one with a coefficient under 0.05 eV Å. The fit gives about 0.005, which is too small to be resolved here.", "Spins at the conduction edge: the band's two branches lie within 1 meV of each other. Near the zone-boundary point k = (0, 0.5, 0) they have no splitting that is linear in k, or one with a coefficient under 0.05 eV Å.", "The remaining notes are on the crystal's structure and ground state.", "Its volume ends 7% smaller than in the measured structure from which it began. The calculation leaves out thermal and zero-point expansion."]}, "run_times": {"this_property": ["r²SCAN single point (32 atoms, 32 k-points): 12 s on 4 vCPUs (AMD EPYC).", "r²SCAN single point (32 atoms, 108 k-points): 11 s on 16 vCPUs (AMD EPYC).", "r²SCAN single point with band energies (32 atoms, 32 k-points, bands at 66 k-points): 16 s on 16 vCPUs (AMD EPYC).", "r²SCAN single point with band energies (32 atoms, 32 k-points, bands at 8 k-points): 17 s on 4 vCPUs (AMD EPYC).", "r²SCAN+SOC single point with band energies (32 atoms, 32 k-points, with a search for the band edges over many further k-points): 87 s on 16 vCPUs (AMD EPYC).", "Together these used 32 vCPU-minutes."]}}